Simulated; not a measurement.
{"formula": "CuAlCr4Se8", "space_group": "F-43m", "property": "relaxed structure and formation energy", "method": {"name": "r²SCAN", "program": "dft", "known_error": "On compounds other than oxides and halides in our tests, it missed measured formation enthalpies by 0.06 eV per atom and volumes by 1.6% on average. Its competing phases and elements may have used any of our builds. Put on one zero, their energies agreed within 0.13 meV per atom in nine of ten, but about one magnetic run in fifty ended in another state."}, "notes": ["A learned potential took the relaxation's first steps, and DFT finished it. No distortion of lower symmetry was looked for, except any that an order of spins or orbitals brings, so the crystal may be unstable against one.", "The hull is built from a list of measured and predicted phases of these elements, in the same method. Most of those were relaxed by a learned potential and then loosely by DFT, which in a few left the potential's cell as it was.", "In our tests the cohesive energies of 22 transition metals missed by 0.4 eV per atom on average, and a compound carries its elements' errors in proportion.", "A label such as Se1 counts that element's sites, in the structure's order.", "Our list of phases has no other structure of this formula, so none was compared.", "The relaxed crystal is itself among the listed phases, one from the Materials Project.", "r²SCAN can choose the wrong magnetic order, or give one to a crystal that really has none."], "caution": "Some of these results are doubtful; see the notes after them.", "values": {"formation_energy_eV_per_atom": -0.843, "energy_above_hull_meV_per_atom": 0, "cohesive_energy_eV_per_atom": 3.82, "band_gap_eV": 0.66, "gap_is_direct": true, "least_direct_gap_eV": 0.66, "density_g_per_cm3": 5.36, "volume_Å3_per_atom": 20.6, "magnetic_order": "ferromagnetic", "kind_of_order_is_decided_in_this_method": true, "net_moment_μB_per_formula_unit": 12.0, "dimensions_of_bonding": 3, "is_polar": false, "nearest_neighbours_Å": {"Al–Se": 2.41, "Cu–Se": 2.41, "Cr–Se": 2.5}, "neighbours": {"Cu": "4 Se at 2.41 Å [CuSe₄ tetrahedron]", "Al": "4 Se at 2.41 Å [AlSe₄ tetrahedron]", "Cr": "6 Se (3 at 2.50 and 3 at 2.59 Å) [CrSe₆ octahedron, angles 85 to 94°]", "Se1": "1 Al at 2.41 Å and 3 Cr at 2.59 Å", "Se2": "1 Cu at 2.41 Å and 3 Cr at 2.50 Å"}, "shortest_distances_of_other_pairs_Å": {"Cr–Cr": 3.6}, "lowest_mixture_of_other_formulas": [{"formula": "CuAl2Cr3Se8", "space_group": "R3m", "share_of_atoms": 0.5, "formation_energy_eV_per_atom": -0.862, "structure_is_by_analogy": true}, {"formula": "Cr2Se3", "space_group": "R-3", "share_of_atoms": 0.357, "formation_energy_eV_per_atom": -0.834, "structure_is_from": "the Materials Project"}, {"formula": "CuCr2Se4", "space_group": "Fd-3m", "share_of_atoms": 0.125, "formation_energy_eV_per_atom": -0.709, "structure_is_from": "the Materials Project"}, {"formula": "Cu", "share_of_atoms": 0.018}], "energy_above_that_mixture_meV_per_atom": -25}, "structure": {"cell": {"a": 10.488}, "sites": [["Cu", "4a", 0, 0, 0], ["Al", "4c", 0.25, 0.25, 0.25], ["Cr", "16e", 0.6287, 0.6287, 0.6287], ["Se", "16e", 0.3827, 0.3827, 0.3827], ["Se", "16e", 0.8671, 0.8671, 0.8671]], "relaxed_in": "r²SCAN", "before_relaxation": {"source": "a calculated one from the Materials Project", "space_group": "F-43m", "cell": {"a": 10.486}, "sites": [["Cu", "4a", 0, 0, 0], ["Al", "4c", 0.25, 0.25, 0.25], ["Cr", "16e", 0.6288, 0.6288, 0.6288], ["Se", "16e", 0.3826, 0.3826, 0.3826], ["Se", "16e", 0.8671, 0.8671, 0.8671]]}}, "notes_on_the_results": {"notes": ["Through its 4 Se, Cu shares corners with 12 Cr. Through its 4 Se, Al shares corners with 12 Cr. Through its 6 Se, Cr shares edges with 6 Cr, and corners with 3 Cu and 3 Al.", "The formation energy is relative to fcc Cu, fcc Al, antiferromagnetic bcc Cr and trigonal Se.", "The gap depends on the magnetic order: on the k-points of the final runs in r²SCAN, an order with opposed spins at +2.2 meV per Cr has a gap about 0.4 eV wider than the given order's.", "The band gap is direct, at Γ. Both edges of the gap belong to the minority spin.", "Without a U, the gap in r²SCAN of a compound with moments on an open d shell can be several times too narrow."]}, "run_times": {"relaxation_and_ground_state": ["The learned potential PET-OMat, first guess at the structure, which DFT may not use (14 atoms): 9 s on 4 vCPUs (Intel Xeon).", "r²SCAN single point, 9 runs: from 8 s (14 atoms, 4×4×4 k-mesh, light settings) to 53 s (28 atoms, 32 k-points, spin-polarised, light settings) on 4 vCPUs (AMD EPYC), summing to 4.0 min.", "r²SCAN single point, 3 runs (28 atoms, spin-polarised): from 15 s to 21 s (both of those: 32 k-points, light settings) on 16 vCPUs (AMD EPYC), summing to 56 s.", "r²SCAN relaxation, 2 runs (spin-polarised): 20 s (14 atoms, 4×4×4 k-mesh, 6 steps) and 31 s (28 atoms, 64 k-points, 4 steps) on 16 vCPUs (AMD EPYC).", "r²SCAN single point with band energies (14 atoms, 128 k-points, bands at 32 k-points, spin-polarised): 21 s on 16 vCPUs (AMD EPYC).", "r²SCAN single point with band energies (14 atoms, 128 k-points, bands at 2 k-points, spin-polarised): 32 s on 4 vCPUs (AMD EPYC).", "Together these used 53 vCPU-minutes."]}}